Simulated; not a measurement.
{"formula": "Ba2LuAg5S6", "space_group": "C2/m", "property": "relaxed structure and formation energy", "method": {"name": "r²SCAN", "program": "dft", "known_error": "On compounds other than oxides and halides in our tests, it missed measured formation enthalpies by 0.06 eV per atom and volumes by 1.6% on average. Its competing phases and elements may have used any of our builds. Put on one zero, their energies agreed within 0.13 meV per atom in nine of ten, but about one magnetic run in fifty ended in another state."}, "notes": ["A learned potential took the relaxation's first steps, and DFT finished it. No distortion of lower symmetry was looked for, except any that an order of spins or orbitals brings, so the crystal may be unstable against one.", "The hull is built from a list of measured and predicted phases of these elements, in the same method. Most of those were relaxed by a learned potential and then loosely by DFT, which in a few left the potential's cell as it was.", "In our tests the cohesive energies of 22 transition metals missed by 0.4 eV per atom on average, and a compound carries its elements' errors in proportion.", "A label such as Ag1 counts that element's sites, in the structure's order.", "Our list of phases has no other structure of this formula, so none was compared.", "r²SCAN puts Cu's and Ag's filled d levels too high, so such a compound's gap is typically 0.6 to 1.1 eV too narrow, and can close."], "values": {"formation_energy_eV_per_atom": -1.218, "energy_above_hull_meV_per_atom": 0, "cohesive_energy_eV_per_atom": 4.11, "band_gap_eV": 1.69, "gap_is_direct": false, "least_direct_gap_eV": 1.8, "density_g_per_cm3": 6.09, "volume_Å3_per_atom": 23.03, "magnetic_order": "none", "dimensions_of_bonding": 3, "is_polar": false, "nearest_neighbours_Å": {"Ag–S": 2.39, "Lu–S": 2.73, "Ba–S": 3.15}, "neighbours": {"Ag1": "2 S at 2.39 Å (180° apart) and 6 Ag (2 at 2.80 and 4 at 2.96 Å)", "Ag2": "4 S (2 at 2.57, 1 at 2.59 and 1 at 2.70 Å) and 1 Ag at 2.80 Å [AgS₄, with angles of 100, 101, 108 and 121°]", "Ag3": "4 S (1 at 2.59, 2 at 2.64 and 1 at 2.87 Å) and 2 Ag at 2.96 Å [AgS₄, with angles of 90, 96, 104 and 128°]", "Ba": "7 S (2 at 3.15, 3 at 3.19 and 2 at 3.29 Å)", "Lu": "6 S (2 at 2.73 and 4 at 2.76 Å) [LuS₆ octahedron, angles 83 to 97°]", "S1": "1 Ag at 2.59 Å, 2 Lu at 2.76 Å and 3 Ba (1 at 3.19 and 2 at 3.29 Å)", "S2": "5 Ag at 2.39 to 2.87 Å and 2 Ba at 3.19 Å", "S3": "3 Ag (2 at 2.57 and 1 at 2.59 Å), 1 Lu at 2.73 Å and 2 Ba at 3.15 Å"}, "shortest_distances_of_other_pairs_Å": {"Ag–Lu": 3.51, "Ag–Ba": 3.77}, "lowest_mixture_of_other_formulas": [{"formula": "BaAg2S2", "space_group": "R-3", "share_of_atoms": 0.417, "formation_energy_eV_per_atom": -1.079, "structure_is_from": "our own calculations"}, {"formula": "BaAg8S5", "space_group": "P2_1/m", "share_of_atoms": 0.333, "formation_energy_eV_per_atom": -0.473, "structure_is_from": "the Materials Project"}, {"formula": "BaLu2S4", "space_group": "Pnma", "share_of_atoms": 0.25, "formation_energy_eV_per_atom": -2.431, "structure_is_from": "the Materials Project"}], "energy_above_that_mixture_meV_per_atom": -3}, "structure": {"cell": {"a": 13.903, "b": 4.15, "c": 11.226, "beta": 95.41}, "sites": [["Ag", "2a", 0, 0, 0], ["Ag", "4i", 0.0184, 0, 0.2506], ["Ag", "4i", 0.3561, 0, 0.0454], ["Ba", "4i", 0.2551, 0, 0.7015], ["Lu", "2d", 0, 0.5, 0.5], ["S", "4i", 0.1224, 0, 0.454], ["S", "4i", 0.1591, 0, 0.1008], ["S", "4i", 0.4123, 0, 0.2721]], "relaxed_in": "r²SCAN", "before_relaxation": {"source": "a guess, made by putting other elements into another crystal's structure, and relaxing or resizing it with learned potentials", "space_group": "C2/m", "cell": {"a": 13.919, "b": 4.15, "c": 11.182, "beta": 95.23}, "sites": [["Ag", "2a", 0, 0, 0], ["Ag", "4i", 0.0175, 0, 0.252], ["Ag", "4i", 0.352, 0, 0.0438], ["Ba", "4i", 0.2549, 0, 0.7], ["Lu", "2d", 0, 0.5, 0.5], ["S", "4i", 0.1224, 0, 0.4545], ["S", "4i", 0.1589, 0, 0.1017], ["S", "4i", 0.4126, 0, 0.2711]]}}, "notes_on_the_results": {"notes": ["Through its 2 S, Ag1 shares corners with 8 Ag (Ag–S–Ag 67 to 139°) and 4 Ba. Through its 4 S, Ag2 shares edges with 3 Ba and 2 Lu, and corners with 8 Ag (Ag–S–Ag 67 to 154°) and 3 Ba. Through its 4 S, Ag3 shares edges with 2 Ag and 3 Ba, and corners with 10 Ag (Ag–S–Ag 72 to 154°), 2 Ba and 1 Lu. Through its 7 S, Ba shares faces with 2 Ba, edges with 6 Ag, 2 Ba and 3 Lu, and corners with 7 Ag and 2 Lu. Through its 6 S, Lu shares edges with 4 Ag, 6 Ba and 2 Lu, and corners with 2 Ag and 4 Ba.", "The formation energy is relative to fcc Ag, bcc Ba, hcp Lu (ferromagnetic in r²SCAN, unlike the real metal; the moments lower that metal by about 25 meV per Lu atom) and orthorhombic S₈.", "The BaAg₂S₂ in the mixture lies 27 meV per atom below a measured form, which is in space group P-3m1 (COD 1509711).", "The relaxed crystal is itself among the listed phases, one built by analogy with a form of Ba₂YAg₅S₆.", "No moments survive from a start with parallel spins.", "The band gap is indirect, from Γ to the zone-boundary point k = (1, 0, −0.5). The least direct gap lies at Γ. Here k is in the reciprocal axes of the conventional cell."]}, "run_times": {"relaxation_and_ground_state": ["The learned potential PET-MAD, first guess at the structure, which DFT may not use (14 atoms): 10 s on 4 vCPUs (AMD EPYC).", "r²SCAN single point (14 atoms, 36 k-points, spin-polarised): 31 s on 4 vCPUs (Intel Xeon).", "r²SCAN single point (14 atoms, 144 k-points): 13 s on 16 vCPUs (Intel Xeon).", "r²SCAN relaxation (14 atoms, 36 k-points, 5 steps): 10 s on 16 vCPUs (Intel Xeon).", "r²SCAN single point with band energies (14 atoms, 36 k-points, bands at 78 k-points): 14 s on 16 vCPUs (Intel Xeon).", "r²SCAN single point with band energies (14 atoms, 36 k-points, bands at 20 k-points): 24 s on 4 vCPUs (Intel Xeon).", "Together these used 14 vCPU-minutes."]}}